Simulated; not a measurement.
{"formula": "Zr6AgSb2", "space_group": "P-62m", "property": "relaxed structure and formation energy", "method": {"name": "r²SCAN", "program": "dft", "known_error": "On compounds other than oxides and halides in our tests, it missed measured formation enthalpies by 0.06 eV per atom and volumes by 1.6% on average. Its competing phases and elements may have used any of our builds. Put on one zero, their energies agreed within 0.13 meV per atom in nine of ten, but about one magnetic run in fifty ended in another state."}, "notes": ["A learned potential took the relaxation's first steps, and DFT finished it. No distortion of lower symmetry was looked for, except any that an order of spins or orbitals brings, so the crystal may be unstable against one.", "The values with spin–orbit coupling rest on a further run, with no atom moved. All the others leave it out.", "The hull is built from a list of measured and predicted phases of these elements, in the same method. Most of those were relaxed by a learned potential and then loosely by DFT, which in a few left the potential's cell as it was.", "In our tests the cohesive energies of 22 transition metals missed by 0.4 eV per atom on average, and a compound carries its elements' errors in proportion.", "The states at the Fermi level are averaged over about 0.1 eV.", "A label such as Zr1 counts that element's sites, in the structure's order.", "The formation energy is relative to ω-Zr (lower in r²SCAN than its usual form), fcc Ag and rhombohedral Sb.", "Our list of phases has no other structure of this formula, so none was compared."], "values": {"formation_energy_eV_per_atom": -0.496, "energy_above_hull_meV_per_atom": 36, "cohesive_energy_eV_per_atom": 5.17, "band_gap_eV": 0.0, "states_at_fermi_level_per_eV_per_atom": 0.75, "unenhanced_sommerfeld_coefficient_mJ_per_K2_per_mol_of_atoms": 1.77, "density_g_per_cm3": 7.42, "volume_Å3_per_atom": 22.35, "magnetic_order": "none", "formation_energy_with_spin_orbit_eV_per_atom": -0.498, "band_gap_with_spin_orbit_eV": 0.0, "states_at_fermi_level_with_spin_orbit_per_eV_per_atom": 0.75, "dimensions_of_bonding": 3, "is_polar": false, "nearest_neighbours_Å": {"Zr–Ag": 2.75, "Zr–Sb": 2.96}, "neighbours": {"Zr1": "4 Sb at 3.04 Å, 1 Ag at 3.18 Å and 8 Zr (2 at 3.26, 4 at 3.37 and 2 at 3.80 Å)", "Zr2": "2 Ag at 2.75 Å, 2 Sb at 2.96 Å and 10 Zr at 3.26 to 3.80 Å", "Ag": "9 Zr (6 at 2.75 and 3 at 3.18 Å)", "Sb": "9 Zr (3 at 2.96 and 6 at 3.04 Å)"}, "shortest_distances_of_other_pairs_Å": {"Ag–Ag": 3.8, "Sb–Sb": 3.8}, "lowest_mixture_of_other_formulas": [{"formula": "Zr3Sb", "space_group": "I-4", "share_of_atoms": 0.444, "formation_energy_eV_per_atom": -0.577, "structure_is_from": "the Materials Project"}, {"formula": "Zr2Sb", "space_group": "I4/mmm", "share_of_atoms": 0.333, "formation_energy_eV_per_atom": -0.745, "structure_is_from": "the Materials Project"}, {"formula": "ZrAg", "space_group": "P4/nmm", "share_of_atoms": 0.222, "formation_energy_eV_per_atom": -0.123, "structure_is_from": "the Materials Project"}], "energy_above_that_mixture_meV_per_atom": 36}, "structure": {"cell": {"a": 7.82, "c": 3.798}, "sites": [["Zr", "3f", 0.4073, 0, 0], ["Zr", "3g", 0.7458, 0, 0.5], ["Ag", "1a", 0, 0, 0], ["Sb", "2d", "1/3", "2/3", 0.5]], "relaxed_in": "r²SCAN", "before_relaxation": {"source": "a calculated one from the Alexandria database", "space_group": "P-62m", "cell": {"a": 7.855, "c": 3.791}, "sites": [["Zr", "3f", 0.4071, 0, 0], ["Zr", "3g", 0.7434, 0, 0.5], ["Ag", "1a", 0, 0, 0], ["Sb", "2d", "1/3", "2/3", 0.5]]}}, "notes_on_the_results": {"notes": ["No lower state came from starting with parallel or opposed spins."]}, "run_times": {"relaxation_and_ground_state": ["The learned potential PET-MAD, first guess at the structure, which DFT may not use (9 atoms): 10 s on 4 vCPUs (AMD EPYC).", "r²SCAN single point, 14 runs (9 atoms): from 12 s (225 k-points, light settings) to 40 s (225 k-points, spin-polarised, light settings) on 4 vCPUs (AMD EPYC), summing to 5.2 min.", "r²SCAN single point, 4 runs (18 atoms, spin-polarised, light settings): from 20 s (5×5×5 k-mesh) to 37 s (162 k-points) on 16 vCPUs (AMD EPYC), summing to 2.0 min.", "r²SCAN relaxation (9 atoms, 250 k-points, 6 steps): 26 s on 4 vCPUs (AMD EPYC).", "r²SCAN single point with band energies (9 atoms, 275 k-points, bands at 128 k-points): 13 s on 16 vCPUs (AMD EPYC).", "r²SCAN single point with density of states (9 atoms, 128 k-points, 1,024-point k-mesh for the density of states): 25 s on 4 vCPUs (AMD EPYC).", "r²SCAN+SOC single point with density of states (9 atoms, 128 k-points, 1,024-point k-mesh for the density of states): 28 s on 16 vCPUs (AMD EPYC).", "Together these used 68 vCPU-minutes."]}}